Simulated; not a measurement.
{"formula": "Ba2MgTe3", "space_group": "Pnma", "property": "refractive index and optical absorption", "method": {"name": "r²SCAN+rVV10 by independent particles, moved to HSE06's gap, without excitons, local fields, phonons or spin–orbit coupling", "program": "dft", "known_error": "In our tests on 54 crystals with direct gaps over 1.2 eV, it missed the refractive index measured below the gap by 3% on average, while Abbe numbers were about a quarter too high, and absorption near the edge was often only half the measured."}, "notes": ["If p, d or f levels of Te form a band edge, spin–orbit coupling mixes them, which can brighten a weak or forbidden transition, though not one that parity forbids, and can shrink the spread between polarisations.", "The onsets share the error of HSE06's gap. In our tests on 150 semiconductors to which it gave 1 to 4 eV, HSE06 missed the measured gap by 0.3 eV on average, and was up to about 1 eV too narrow in ionic ones.", "The remaining notes are on the crystal's structure and ground state.", "The gap in r²SCAN+rVV10 is typically 20 to 30% too narrow, by our tests.", "With spin–orbit coupling a gap in r²SCAN+rVV10 is usually too narrow, so it needn't be nearer the real one than the gap without."], "caution": "Some of these results are doubtful; see the notes after them.", "structure": {"cell": {"a": 9.81, "b": 4.764, "c": 19.089}, "sites": [["Ba", "4c", 0.0759, 0.25, 0.2131], ["Ba", "4c", 0.2419, 0.25, 0.9588], ["Mg", "4c", 0.1282, 0.25, 0.6343], ["Te", "4c", 0.0085, 0.25, 0.4021], ["Te", "4c", 0.189, 0.25, 0.7762], ["Te", "4c", 0.3822, 0.25, 0.5721]], "relaxed_in": "r²SCAN+rVV10", "starting_structure": "a calculated one from the Alexandria database"}, "values": {"refractive_index_at_long_wavelengths": 2.42, "electronic_permittivity": 5.86, "refractive_index_at_589_nm": 2.61, "refractive_index_at_589_nm_by_polarisation": {"along a": 2.62, "along b": 2.6, "along c": 2.62}, "birefringence_at_long_wavelengths": 0.009, "birefringence_at_589_nm": 0.019, "abbe_number": null, "onset_of_direct_absorption_at_1_per_μm_eV": 2.72, "onset_above_band_gap_eV": 0.47, "onset_of_direct_absorption_at_10_per_μm_eV": 3.37, "direct_absorption_at_589_nm_per_μm": 0, "efficiency_of_an_ideal_solar_cell_0.5_μm_thick_by_direct_absorption_percent": 7.7}, "ground_state": {"method": "r²SCAN+rVV10", "program": "dft", "energy_above_hull_meV_per_atom": 0, "magnetic_order": "none"}, "notes_on_the_results": {"notes": ["Every transition is moved up by 0.37 eV, which makes the least direct gap 2.24 eV, as in HSE06. That is also its band gap.", "The transition across r²SCAN+rVV10's least direct gap, at Γ, is forbidden or nearly so: its Kane energy 2|p|²/m is under 0.01 eV. The first transition at that point whose mean Kane energy is 1 eV or more lies 0.35 eV higher.", "Direct absorption that is under 1 per μm, but can still matter in a thick piece, begins at the least direct gap of 2.24 eV.", "Some polarisation reaches 1 per μm at 2.58 eV, and at 2.81 eV all of them do, a spread of 0.24 eV. By axis, it is first reached at 2.58 eV along a, 2.63 eV along b and 2.81 eV along c. In between, the strongest absorption falls back to 1.4 per μm, at 2.68 eV.", "Up to 9 eV, the mean ε₂, smoothed by 0.1 eV, has a peak of 12 at 5.1 eV.", "The mean index rises by 0.2012 from 656 to 486 nm, for an Abbe number of 8.0, which doesn't count, since the crystal absorbs at or near those wavelengths.", "Sunlight (AM1.5G) offers 9.9 mA/cm² above the band gap of 2.24 eV, of which a film 500 nm thick on a mirror, with no reflection at its front, absorbs 4.3. With only the radiative loss of a perfect absorber with that gap, a film's efficiency would be 7.7%.", "Spin–orbit coupling, which is left out, narrows the least direct gap by 0.26 eV, and may move the onsets by as much. The absorption at 589 nm could then be much stronger.", "The remaining notes are on the crystal's structure and ground state.", "The ground state's band edges weren't searched for again with spin–orbit coupling, so its gap with that may be too wide."]}, "run_times": {"this_property": ["HSE06 single point with band energies (24 atoms, 8 k-points, bands at 3 k-points): 38 s on 32 vCPUs (AMD EPYC).", "r²SCAN+rVV10 single point with independent-particle optics (24 atoms, 20 k-points, 10-point k-mesh for the optics, 346 bands, k·p interpolation between the k-points): 3.9 min on 4 vCPUs (AMD EPYC).", "r²SCAN+rVV10 single point with independent-particle optics (24 atoms, 20 k-points, 1 k-point for the optics, 90 empty bands): 37 s on 16 vCPUs (AMD EPYC).", "Together these used 46 vCPU-minutes."]}}